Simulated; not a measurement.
{"formula": "SrInI2Br", "space_group": "Cmcm", "property": "spin–orbit splittings at the band edges", "method": {"name": "r²SCAN with spin–orbit coupling", "program": "dft", "known_error": "In our tests on 11 semiconductors with no atom heavier than tellurium, r²SCAN's split-off energies were typically 5% under the measured ones (in Carrier and Wei, arXiv:cond-mat/0403409), while its gaps are usually too narrow, and its spin splittings have had only one test against measurement (Sakano et al., arXiv:1205.3005)."}, "notes": ["The bands, and so the gap, were made self-consistent with spin–orbit coupling, with no atom moved.", "The crystal has an inversion, which with time reversal keeps every level twofold, so no band's spins are split.", "Coordinates of k are in the reciprocal axes of the conventional cell.", "The remaining notes are on the crystal's structure and ground state.", "The gap of a halide in r²SCAN+rVV10 is typically 25 to 35% too narrow, by our tests.", "With spin–orbit coupling a gap in r²SCAN+rVV10 is usually too narrow, so it needn't be nearer the real one than the gap without."], "structure": {"cell": {"a": 4.704, "b": 15.125, "c": 11.054}, "sites": [["Sr", "4a", 0, 0, 0], ["In", "4c", 0, 0.2716, 0.25], ["I", "8f", 0, 0.3565, 0.5583], ["Br", "4c", 0, 0.9189, 0.25]], "relaxed_in": "r²SCAN+rVV10", "starting_structure": "a calculated one from the Alexandria database"}, "values": {"r²SCAN_gap_without_the_coupling_eV": 3.14, "r²SCAN_gap_with_the_coupling_eV": 3.03, "valence_top_at": "Γ", "conduction_bottom_at": "zone-boundary point k = (0, 1, 0)", "valence_spin_splitting_meV": 0, "valence_spin_splitting_coefficient_α_eV_Å": 0, "conduction_spin_splitting_meV": 0, "conduction_spin_splitting_coefficient_α_eV_Å": 0}, "ground_state": {"method": "r²SCAN+rVV10", "program": "dft", "energy_above_hull_meV_per_atom": 56, "magnetic_order": "none"}, "notes_on_the_results": {"notes": ["Without the coupling, neither edge is a threefold level that lies clear of the other bands, so no split-off energy is given."]}, "run_times": {"this_property": ["r²SCAN single point, 2 runs (10 atoms): 10 s (24 k-points) and 16 s (120 k-points) on 4 vCPUs (Intel Xeon).", "r²SCAN single point with band energies, 2 runs (10 atoms, 24 k-points): 13 s (bands at 15 k-points) and 27 s (bands at 49 k-points) on 4 vCPUs (Intel Xeon).", "r²SCAN+SOC single point with band energies (10 atoms, 24 k-points, with a search for the band edges over many further k-points): 16 s on 16 vCPUs (Intel Xeon).", "Together these used 8.7 vCPU-minutes."]}}